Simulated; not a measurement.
{"formula": "Ti8CoAl2", "space_group": "Immm", "property": "relaxed structure and formation energy", "method": {"name": "r²SCAN", "program": "dft", "known_error": "On magnetic metals in our tests, it missed measured formation enthalpies by 0.08 eV per atom and volumes by 2% on average. Its competing phases and elements may have used any of our builds. Put on one zero, their energies agreed within 0.13 meV per atom in nine of ten, but about one magnetic run in fifty ended in another state."}, "notes": ["A learned potential took the relaxation's first steps, and DFT finished it. No distortion of lower symmetry was looked for, except any that an order of spins or orbitals brings, so the crystal may be unstable against one.", "The hull is built from a list of measured and predicted phases of these elements, in the same method. Most of those were relaxed by a learned potential and then loosely by DFT, which in a few left the potential's cell as it was.", "In our tests the cohesive energies of 22 transition metals missed by 0.4 eV per atom on average, and a compound carries its elements' errors in proportion.", "The states at the Fermi level are averaged over about 0.1 eV.", "A label such as Ti1 counts that element's sites, in the structure's order.", "The formation energy is relative to ω-Ti (lower in r²SCAN than its usual form), ferromagnetic fcc Co (lower in r²SCAN than its usual form) and fcc Al.", "Our list of phases has no other structure of this formula, so none was compared.", "r²SCAN puts the magnetic metals Cr, Fe and Co too low in energy beside many of their compounds, so one that has been made can seem unstable, most of all where that element is among its competing phases. In our tests, the formation energies of CoSb, Co₂P, Zr₂Co, HfCo₂, FeGe, FeSi and Cr₃Si lay about 0.1 to 0.2 eV per atom above measured ones, but those of Pt's alloys with Cr or Fe (CrPt₃, FePt, FePt₃ and Fe₃Pt) lay about as far below.", "r²SCAN can give a metal moments that are too large, or that the real one lacks, and can choose the wrong order."], "structure": {"cell": {"a": 4.556, "b": 6.025, "c": 13.136}, "sites": [["Ti", "4g", 0, 0.2677, 0], ["Ti", "4i", 0, 0, 0.1784], ["Ti", "8l", 0, 0.234, 0.3697], ["Co", "2b", 0, 0.5, 0.5], ["Al", "4j", 0.5, 0, 0.3116]], "relaxed_in": "r²SCAN", "before_relaxation": {"source": "a calculated one from the Alexandria database", "space_group": "Immm", "cell": {"a": 4.524, "b": 6.038, "c": 13.132}, "sites": [["Ti", "4g", 0, 0.2642, 0], ["Ti", "4i", 0, 0, 0.1789], ["Ti", "8l", 0, 0.2327, 0.3675], ["Co", "2b", 0, 0.5, 0.5], ["Al", "4j", 0.5, 0, 0.3114]]}}, "values": {"formation_energy_eV_per_atom": -0.2, "energy_above_hull_meV_per_atom": 90, "cohesive_energy_eV_per_atom": 4.69, "band_gap_eV": 0.0, "states_at_fermi_level_per_eV_per_atom": 0.72, "unenhanced_sommerfeld_coefficient_mJ_per_K2_per_mol_of_atoms": 1.69, "density_g_per_cm3": 4.57, "volume_Å3_per_atom": 16.39, "magnetic_order": "antiferromagnetic", "kind_of_order_is_decided_in_this_method": true, "net_moment_μB_per_formula_unit": 0.0, "dimensions_of_bonding": 3, "is_polar": false, "nearest_neighbours_Å": {"Ti–Co": 2.34, "Ti–Al": 2.79, "Ti–Ti": 2.8}, "neighbours": {"Ti1": "2 Co at 2.79 Å, 8 Ti (7 at 2.80 to 2.85 and 1 at 3.23 Å) and 2 Al at 2.84 Å", "Ti2": "8 Ti (2 at 2.84, 4 at 2.86 and 2 at 2.88 Å) and 4 Al (2 at 2.87 and 2 at 3.02 Å)", "Ti3": "1 Co at 2.34 Å, 3 Al (2 at 2.79 and 1 at 2.87 Å) and 8 Ti at 2.82 to 3.42 Å", "Co": "8 Ti (4 at 2.34 and 4 at 2.79 Å) [distorted cube]", "Al": "12 Ti at 2.79 to 3.02 Å [anticuboctahedron]"}, "lowest_mixture_of_other_formulas": [{"formula": "Ti3Al", "space_group": "P6_3/mmc", "share_of_atoms": 0.727, "formation_energy_eV_per_atom": -0.296, "structure_is_from": "the Materials Project"}, {"formula": "TiCo", "space_group": "Pm-3m", "share_of_atoms": 0.182, "formation_energy_eV_per_atom": -0.408, "structure_is_from": "the Materials Project"}, {"formula": "Ti", "share_of_atoms": 0.091}], "energy_above_that_mixture_meV_per_atom": 90}, "run_times": {"relaxation_and_ground_state": ["The learned potential PET-OMat, first guess at the structure, which DFT may not use (11 atoms): 9 s on 4 vCPUs (Intel Xeon).", "r²SCAN single point, 2 runs (11 atoms, spin-polarised): 30 s (48 k-points) and 1.8 min (200 k-points, light settings) on 4 vCPUs.", "r²SCAN single point, 4 runs (22 atoms, 120 k-points, spin-polarised, light settings): 68 s to 3.8 min each on 16 vCPUs, summing to 9.0 min.", "r²SCAN relaxation, 2 runs (spin-polarised): 15 s (11 atoms, 240 k-points, 8 steps) and 47 s (22 atoms, 96 k-points, 6 steps) on 16 vCPUs.", "r²SCAN single point, 11 runs (11 atoms, light settings): from 8 s (200 k-points) to 33 s (200 k-points, spin-polarised) on 4 vCPUs, summing to 4.2 min.", "r²SCAN single point, 10 runs (spin-polarised): from 13 s (22 atoms, 100 k-points, light settings) to 48 s (22 atoms, 120 k-points, light settings) on 16 vCPUs, summing to 4.5 min.", "r²SCAN single point with band energies (22 atoms, 240 k-points, bands at 147 k-points, spin-polarised): 63 s on 16 vCPUs (AMD EPYC).", "Together these used 4.6 vCPU-hours."]}}